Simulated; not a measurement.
{"formula": "La2Pd8As", "space_group": "Amm2", "property": "electric field gradients and quadrupole couplings", "method": {"name": "r²SCAN", "program": "dft", "known_error": "In our tests on 74 crystals, 83 quadrupole couplings of various elements lay typically 10% from the measured ones, and within 25% four times in five, though small ones can be far off."}, "notes": ["The gradients are for atoms at rest. Vzz is the tensor's principal value of largest size. A coupling is the size of eQVzz/h, for the isotope's tabulated quadrupole moment Q (Stone, IAEA, INDC(NDS)-0833, 2021). A site's number counts its element's sites in the structure's order."], "caution": "Some of these results are doubtful; see the notes after them.", "values": {"sites": {"La": {"Vzz_1e21_V_per_m2": 4.29, "asymmetry": 0.69, "isotope": "139La", "quadrupole_coupling_size_MHz": 21.4, "highest_NQR_line_MHz": 4.35}, "Pd1": {"Vzz_1e21_V_per_m2": null}, "Pd2": {"Vzz_1e21_V_per_m2": null}, "Pd3": {"Vzz_1e21_V_per_m2": null}, "Pd4": {"Vzz_1e21_V_per_m2": null}, "Pd5": {"Vzz_1e21_V_per_m2": null}, "As": {"Vzz_1e21_V_per_m2": 4.19, "asymmetry": 0.21, "Vzz_axis": "along a", "isotope": "75As", "quadrupole_coupling_size_MHz": 31.5, "highest_NQR_line_MHz": 15.9}}}, "structure": {"cell": {"a": 4.367, "b": 17.685, "c": 5.392}, "sites": [["La", "4d", 0, 0.1273, 0], ["Pd", "2a", 0, 0, 0.5041], ["Pd", "2b", 0.5, 0, 0.1672], ["Pd", "4d", 0, 0.2032, 0.4974], ["Pd", "4e", 0.5, 0.1151, 0.5017], ["Pd", "4e", 0.5, 0.2462, 0.2365], ["As", "2b", 0.5, 0, 0.7312]], "relaxed_in": "r²SCAN", "starting_structure": "a guess, made by putting other elements into another crystal's structure, and relaxing or resizing it with learned potentials"}, "ground_state": {"method": "r²SCAN", "program": "dft", "energy_above_hull_meV_per_atom": 0, "magnetic_order": "none"}, "notes_on_the_results": {"notes": ["In 10²¹ V/m², Vzz comes out as +5.9 (asymmetry 0.34) at Pd1, −6.79 (asymmetry 0.24) at Pd2, −11.7 (asymmetry 0.14) at Pd3, +6.88 (asymmetry 0.77) at Pd4 and −10.7 (asymmetry 0.78) at Pd5. That isn't given as a value, since it's what is left of large parts that cancel, on which our codes have disagreed.", "By Löwdin's projections, As's p orbital along the axis of Vzz holds 1.20 electrons, and the two across it 1.22 each on average. These counts move charge from anions to cations, so they compare only between sites with like neighbours, and to about 0.03 electron. In our tests an imbalance of under 0.2 electron followed the gradient poorly.", "At La, a coarser mesh of k-points may change the gradient by up to a quarter, or by 0.04 × 10²¹ V/m² where it is small."]}, "run_times": {"this_property": ["r²SCAN single point with electric field gradients (11 atoms, 972 k-points): 60 s on 16 vCPUs (Intel Xeon).", "r²SCAN single point with electric field gradients (11 atoms, 432 k-points): 54 s on 4 vCPUs (AMD EPYC).", "r²SCAN single point (11 atoms, 432 k-points): 56 s on 4 vCPUs (AMD EPYC).", "Together these used 23 vCPU-minutes."]}}